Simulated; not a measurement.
{"formula": "Ag2GeTe2S", "space_group": "Cmc2_1", "property": "point defect", "of": {"defect": "N on Te's site"}, "method": {"name": "r²SCAN+rVV10 supercell at one k-point, searched from several starting structures in PBEsol, corrected for its size, and set against HSE06's band edges", "program": "VASP 6.6.1, with our DFT code for the band edges and the permittivity, and pydefect 0.10.1 for the correction", "known_error": "Twenty-four acceptors' levels were 0.26 eV from measured ones on average, and mostly too deep; formation energies were 0.5 eV off for Schottky and Frenkel pairs, nearly all in halides, and a like calculation of neutral oxygen vacancies was 0.8 eV off."}, "notes": ["Charges from +1 to −1 were calculated, in a supercell of 48 atoms whose images lie 10.0 Å apart. There, at one mean-value k-point, away from Γ, VASP relaxed eight defect structures with PBEsol, and then, with r²SCAN+rVV10, the best at each charge that the defect held. A relaxation stops, often at its first step in the second functional, once it is predicted to gain under 4 meV more in the first or 8 meV in the second, and that gain is counted. One that runs out of steps may have up to 50 meV left. The size correction (after Kumagai and Oba) uses a static permittivity of 12.4 to 16.2 by axis, from our DFT code's perturbation theory with r²SCAN. That functional gives this crystal a direct gap of only 0.48 eV, so the permittivity is a rough one, from a coarse k-mesh that avoids the points of high symmetry.", "Only the nearest neighbours are listed, so longer bonds may be left out.", "The remaining notes are on the crystal's structure and ground state.", "r²SCAN+rVV10 puts Cu's and Ag's filled d levels too high, so such a compound's gap is typically 0.6 to 1.1 eV too narrow, and can close."], "caution": "Some of these results are doubtful; see the notes after them.", "structure": {"cell": {"a": 13.102, "b": 7.352, "c": 6.824}, "sites": [["Ag", "8b", 0.1386, 0.1679, 0], ["Ge", "4a", 0, 0.355, 0.4977], ["Te", "8b", 0.1633, 0.1932, 0.3988], ["S", "4a", 0, 0.3616, 0.8517]], "relaxed_in": "r²SCAN+rVV10", "starting_structure": "a calculated one from the Alexandria database"}, "values": {"host_band_gap_eV": 0.68, "stable_charges": [0, -1], "transition_levels": [{"charges": "0/-1", "above_valence_band_eV": 0.05, "below_conduction_band_eV": 0.63, "kind": "shallow acceptor"}], "formation_energy_with_fermi_level_at_valence_band_top_eV": {"0": 3.39, "-1": 3.44}, "formation_energy_with_fermi_level_in_mid_gap_eV": 3.1, "growth_for_these_energies": {"favours_the_defect": "most", "chemical_potentials_from_elements_at_0_K_eV": {"N": -1.03, "Te": 0.0}, "in_equilibrium_with": ["the phases into which the crystal would decompose, in its place", "N₂ gas at 1000 K and 1 bar", "elemental Te"]}}, "ground_state": {"method": "r²SCAN+rVV10", "program": "our DFT code", "energy_above_hull_meV_per_atom": 59, "magnetic_order": "none"}, "notes_on_the_results": {"notes": ["Aligned by the mean electrostatic potential, HSE06's valence-band top lies 0.29 eV below r²SCAN+rVV10's, and its conduction-band bottom 0.16 eV above r²SCAN+rVV10's, whose gap is 0.23 eV with the supercell's settings. These values leave out spin–orbit coupling, which narrows the ground state's gap by 0.03 eV. Unless it is said below, a deep level stays put while those edges move, so its depth changes by that edge's shift.", "The level (0/−1) is shallow: no deeper state of its hole was found by a search that began in PBEsol, and a hydrogen-like model with a calculated band mass of 0.75 free-electron masses binds it by roughly 0.052 eV.", "At a charge of −1, it has 1 Ge at 1.77 Å and 3 Ag at 2.22 to 2.25 Å, where Te had 1 Ge at 2.54 Å and 3 Ag at 2.75 to 2.87 Å, and lies 0.3 Å off the site, and 2 Ag atoms have moved 0.7 to 0.8 Å towards the defect's site.", "These energies put the crystal 59 meV per atom above its competing phases of other formulas, so it is taken as level with them, which narrows the chemical potentials' range or fixes them.", "N₂ is taken as no richer than at 1000 K and 1 bar, and all else is at 0 K. No growth is in equilibrium with so unstable a crystal. Its own atoms' chemical potentials are on average 0.06 eV higher than those that are used, and one element's may be many times that, which would shift the formation energies, but not the levels."]}, "run_times": {"this_property": ["Our DFT code, r²SCAN single point, 2 runs (12 atoms): 17 s (36 k-points) and 28 s (120 k-points) on 4 vCPUs (AMD EPYC).", "Our DFT code, r²SCAN single point with band energies, 2 runs (12 atoms, 72 k-points): 29 s (bands at 22 k-points) and 3.0 min (bands at 86 k-points) on 4 vCPUs (AMD EPYC).", "Our DFT code, HSE06 single point with band energies, 2 runs (12 atoms, 48 k-points): 3.8 min (bands at 4 k-points) and 3.8 min (bands at 5 k-points) on 16 vCPUs (AMD EPYC).", "Our DFT code, HSE06 single point (12 atoms, 48 k-points): 2.4 min on 16 vCPUs (AMD EPYC).", "Our DFT code, r²SCAN single point with band energies (12 atoms, 64 k-points, bands at 4 k-points): 19 s on 4 vCPUs (AMD EPYC).", "Our DFT code, r²SCAN DFPT permittivity and Born charges with their ground state (12 atoms, 36 k-points): 4.6 min on 16 vCPUs (AMD EPYC).", "Our DFT code, r²SCAN DFPT Γ-point phonons with their ground state (12 atoms, 36 k-points): 36 min on 16 vCPUs (AMD EPYC).", "pydefect, finite-size charge corrections, 7 runs: 2 s each on 4 vCPUs (Intel Xeon), summing to 14 s.", "Its runs, timed or not, include those on the perfect crystal, and any on an element, but not those behind its hull of competing phases."]}}